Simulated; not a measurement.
{"formula": "C14H18O2", "space_group": "P-1", "property": "effective masses", "method": {"name": "r²SCAN+rVV10 without spin–orbit coupling or phonons, as the bare bands' conductivity masses, averaged over each edge's carriers at 300 K", "program": "The DFT code and BoltzTraP2 26.3.1"}, "notes": ["A carrier's mass is the harmonic mean over directions.", "The distance to the next band is the least at one k-point, among the states within 0.1 eV of the edge.", "Values are capped at 50 mₑ. A heavier mass is only rough, and the interpolation's noise can make it far too light.", "Coordinates of k are in the reciprocal axes of the conventional cell.", "The remaining notes are on the crystal's structure and ground state.", "In a crystal of molecules, the gap in r²SCAN+rVV10 was typically 35 to 45% narrower than by G₀W₀ in our tests."], "values": {"electron_mass_mₑ": 8.9, "electron_masses_by_direction_mₑ": {"at 8° from a": 4.0, "along [111]": 12, "at 24° from [01−1]": "over 50"}, "electron_density_of_states_mass_mₑ": 11, "effective_density_of_conduction_states_at_300_K_per_cm3": 9e+20, "conduction_bottom_at": "Γ", "distance_to_the_next_conduction_band_eV": 0.0, "hole_mass_mₑ": 5.1, "hole_masses_by_direction_mₑ": {"at 18° from the normal to the ac plane": 3.1, "at 10° from a": 3.9, "normal to the ab plane": "over 50"}, "hole_density_of_states_mass_mₑ": 5.0, "effective_density_of_valence_states_at_300_K_per_cm3": 2.8e+20, "valence_top_at": "zone-boundary point k = (0, 0.5, −0.5)", "distance_to_the_next_valence_band_eV": 0.02}, "structure": {"cell": {"a": 6.433, "b": 8.248, "c": 11.695, "alpha": 101.41, "beta": 97.14, "gamma": 111.36}, "sites": [["C", "2i", 0.0053, 0.3135, 0.2222], ["C", "2i", 0.0155, 0.2473, 0.9758], ["C", "2i", 0.1204, 0.1966, 0.2548], ["C", "2i", 0.1639, 0.8409, 0.5133], ["C", "2i", 0.18, 0.8393, 0.9941], ["C", "2i", 0.17, 0.4686, 0.1818], ["C", "2i", 0.2184, 0.7952, 0.8704], ["C", "2i", 0.2177, 0.3981, 0.0603], ["C", "2i", 0.2419, 0.7927, 0.4003], ["C", "2i", 0.3475, 0.2573, 0.2933], ["C", "2i", 0.3511, 0.6582, 0.3977], ["C", "2i", 0.3944, 0.5745, 0.2775], ["C", "2i", 0.4303, 0.2802, 0.7649], ["C", "2i", 0.4996, 0.4447, 0.309], ["H", "2i", 0.0114, 0.2578, 0.4988], ["H", "2i", 0.0155, 0.0569, 0.2495], ["H", "2i", 0.0417, 0.6285, 0.6972], ["H", "2i", 0.0309, 0.2084, 0.8841], ["H", "2i", 0.088, 0.5615, 0.1709], ["H", "2i", 0.1616, 0.9746, 0.5264], ["H", "2i", 0.2518, 0.5554, 0.439], ["H", "2i", 0.2667, 0.8318, 0.5913], ["H", "2i", 0.3191, 0.9461, 0.0619], ["H", "2i", 0.279, 0.5101, 0.0189], ["H", "2i", 0.3122, 0.9193, 0.8459], ["H", "2i", 0.3283, 0.7199, 0.8664], ["H", "2i", 0.2751, 0.206, 0.6953], ["H", "2i", 0.3587, 0.3531, 0.0718], ["H", "2i", 0.3809, 0.3408, 0.8428], ["H", "2i", 0.4237, 0.1675, 0.3165], ["H", "2i", 0.5158, 0.7297, 0.4623], ["H", "2i", 0.4975, 0.8127, 0.2118], ["O", "2i", 0.2165, 0.8591, 0.3183], ["O", "2i", 0.2951, 0.4997, 0.6477]], "relaxed_in": "r²SCAN+rVV10", "starting_structure": "a measured one from the Crystallography Open Database"}, "ground_state": {"method": "r²SCAN+rVV10", "program": "dft", "energy_above_hull_meV_per_atom": 159, "magnetic_order": "none"}, "notes_on_the_results": {"notes": ["The conduction band comes within 0.02 eV of its bottom at the zone-boundary point k = (0, 0.5, −0.5) too.", "Electrons, whose edge lies at Γ: 3.99 mₑ at 8° from a, 11.8 along [111] and 530 at 24° from [01−1], with a harmonic mean of 8.90. Their band comes within 0.02 eV of that edge at the zone-boundary point k = (0, 0.5, −0.5), where the gap counts as direct. Their density-of-states mass, with all bands and valleys, is 10.9 mₑ. At the edge's own wavevector, the next band lies 0.07 eV higher. Among the states within 0.1 eV of the edge, that vertical distance falls to zero.", "Holes, whose edge lies at the zone-boundary point k = (0, 0.5, −0.5): 3.06 mₑ at 18° from the normal to the ac plane, 3.85 at 10° from a and 280 normal to the ab plane, with a harmonic mean of 5.08. Their density-of-states mass, with all bands and valleys, is 4.96 mₑ. At the edge's own wavevector, the next band lies 0.11 eV lower. Among the states within 0.1 eV of the edge, that vertical distance falls to about 0.02 eV.", "The remaining notes are on the crystal's structure and ground state.", "Its volume ends 9% smaller than in the measured structure from which it began. The calculation leaves out thermal and zero-point expansion."], "on_the_method": {"known_error": "We have no test on crystals of molecules or on bands as narrow as its electrons' and holes', whose masses depend strongly on the functional, and whose real carriers often hop as small polarons."}}, "run_times": {"this_property": ["r²SCAN+rVV10 single point with band energies, 4 runs (68 atoms, 24 k-points): from 22 s (bands at 61 k-points) to 57 s (bands at 320 k-points) on 16 vCPUs (AMD EPYC), summing to 2.5 min.", "BoltzTraP2, band interpolation and Boltzmann transport (68 atoms, 6 bands, 298 irreducible k-points): 4 s on 4 vCPUs (AMD EPYC).", "Together these used 41 vCPU-minutes."]}}